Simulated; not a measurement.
{"formula": "Ag6BiCl12", "space_group": "R-3", "property": "electric field gradients and quadrupole couplings", "method": {"name": "r²SCAN+rVV10", "program": "dft", "known_error": "In our tests on 74 crystals, none a known magnet or with a U, 83 quadrupole couplings lay typically 10% from the measured ones, but small ones can be far off, and in four salts with nearly degenerate d orbitals Fe's Mössbauer splittings were mostly 1.6 to 3 times too large."}, "notes": ["The gradients are for atoms at rest. Vzz is the tensor's principal value of largest size. A coupling is the size of eQVzz/h, for the isotope's tabulated quadrupole moment Q (Stone, IAEA, INDC(NDS)-0833, 2021, and for Bi arXiv:2503.19488). A site's number counts its element's sites in the structure's order. The gradients are calculated with harder PAW data than usual, which can change the gradients at elements other than Bi by about a tenth.", "Spin–orbit coupling is left out, which can move the gradients at and beside Bi. In our tests it moved some heavy elements' by next to nothing, and Bi's in Bi₂Se₃ by over half.", "The gradients are those of the magnetic state, whose order, uneven filling of the orbitals or slight distortion can give a site a gradient or an asymmetry that the structure's symmetry forbids. Where it makes a site's atoms differ, the largest is given. An NQR line leaves out the hyperfine field of that order, which would split it.", "The remaining notes are on the crystal's structure and ground state.", "Without a U, r²SCAN+rVV10 can turn an insulating oxide or halide with moments into a metal.", "r²SCAN+rVV10 can give a metal moments that are too large, or that the real one lacks, and can choose the wrong order."], "caution": "Some of these results are doubtful; see the notes after them.", "values": {"sites": {"Ag": {"Vzz_1e21_V_per_m2": -2.99, "asymmetry": 0.49}, "Bi": {"Vzz_1e21_V_per_m2": 4.1, "asymmetry": 0.0, "Vzz_axis": "along c", "isotope": "209Bi", "quadrupole_coupling_size_MHz": 41.8, "highest_NQR_line_MHz": 6.97}, "Cl1": {"Vzz_1e21_V_per_m2": -16.3, "asymmetry": 0.81, "isotope": "35Cl", "quadrupole_coupling_size_MHz": 32.2, "highest_NQR_line_MHz": 17.8}, "Cl2": {"Vzz_1e21_V_per_m2": 9.43, "asymmetry": 0.49, "isotope": "35Cl", "quadrupole_coupling_size_MHz": 18.6, "highest_NQR_line_MHz": 9.68}}}, "structure": {"cell": {"a": 13.377, "c": 9.864}, "sites": [["Ag", "18f", -0.0035, 0.4181, 0.3153], ["Bi", "3a", 0, 0, 0], ["Cl", "18f", 0.0593, 0.7644, 0.5423], ["Cl", "18f", 0.0672, 0.1873, 0.845]], "relaxed_in": "r²SCAN+rVV10", "starting_structure": "a calculated one from the Alexandria database"}, "ground_state": {"method": "r²SCAN+rVV10", "program": "dft", "energy_above_hull_meV_per_atom": 64, "magnetic_order": "ferromagnetic", "kind_of_order_is_decided_in_this_method": false}, "notes_on_the_results": {"notes": ["By Löwdin's projections, Bi's p orbital along the axis of Vzz holds 0.60 electrons, and the two across it 0.63 each on average. These counts move charge from anions to cations, so they compare only between sites with like neighbours, and to about 0.03 electron. In our tests an imbalance of under 0.2 electron followed the gradient poorly.", "At Ag, Cl1 and Cl2, a coarser mesh of k-points may change the gradient by up to a quarter, or by 0.04 × 10²¹ V/m² where it is small.", "Where the asymmetry is near 1, Vzz's sign and axis say little.", "The remaining notes are on the crystal's structure and ground state.", "The magnetic order is undecided, since the lowest states are too close to rank with confidence."]}, "run_times": {"this_property": ["r²SCAN+rVV10 single point with electric field gradients, 2 runs (19 atoms, spin-polarised, 800 eV cutoff): 2.0 min (6×6×6 k-mesh) and 5.3 min (400 k-points) on 16 vCPUs (Intel Xeon).", "r²SCAN+rVV10 single point (19 atoms, 6×6×6 k-mesh, spin-polarised): 96 s on 16 vCPUs (Intel Xeon).", "Together these used 2.4 vCPU-hours."]}}